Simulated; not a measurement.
{"series": "Crystals of Ca with 2 ligands bound by 1 N, 1 ligand bound by 2 N", "what_changes": "the ligands, or the crystal's form", "about": "These values are gathered from the members' own records, and the series may have further members that aren't given here. A pair of members is compared in the methods that have both. The methods disagree on it if two put it in opposite orders, each by more than any stated margin, and it's otherwise too close to tell if one is within that margin. Signs are counted likewise. A percentage is null where the mean size is within the margin. Agreement between methods doesn't show that they're right.", "quantities": [{"quantity": "the static energy of sublimation, in kJ/mol", "methods_and_checks": ["Plane-wave PAW DFT in VASP 6.6.1, at 520 eV, without spin–orbit coupling. rev-vdW-DF2 relaxed the crystal, with its cell and in its starting symmetry unless a mode at Γ proved clearly unstable, and the free molecule. r²SCAN-D4, r²SCAN+rVV10 and, in all but the dearest crystals, PBE0-D4 are single points on those structures. The compound is taken to stay this crystal and to evaporate whole: melting, other crystal forms, the loss of a ligand and decomposition weren't calculated, so a value doesn't show that it can be sublimed. In a check against measurements, rev-vdW-DF2 met our marks for enthalpies and temperatures, but missed our mark for changes between like compounds. They're mostly halides, carbonyls, cyclopentadienyls and β-diketonates, with no amide or alkoxide. Some vibrations, single points and gases' shapes were redone after its first scores. On 69 measured crystals the enthalpy's mean error was 13% in rev-vdW-DF2, 13% in r²SCAN-D4, 19% in r²SCAN+rVV10 and 11% in PBE0-D4, with biases of +8%, +3%, +17% and +3%. Part of that is the measurements', as two of one compound differ by 13% on average, in the 39 that have several. In rev-vdW-DF2 the change between 92 like pairs was off by 14 kJ/mol (81% of its mean size), with the right sign in 40 of the 53 changes of 10 kJ/mol or more. On 29, the kelvins at which a measured pressure is reached were off by 8%, 12%, 8% and 12%, in that order of methods, and the pressures by a mean 1.0, 1.6, 1.0 and 1.7 powers of ten. For the 16 metal-organics, hypothetical packings included, log10 of the calculated pressure over the measured one averaged +1.2, +1.9, +0.1 and +2.4, and 9 M(acac)3's entropies of sublimation were 12 to 20% too high, which r²SCAN+rVV10's high enthalpies offset. Hypothetical packings were off by 24% in 25 enthalpies and 15% in 6 temperatures, in rev-vdW-DF2. The worst temperature, ZrBr4's, was off by -44%."], "members": [{"member": "Ca(C9H18N)2(tmeda) (C9H18N is CC1(C)CCCC(C)(C)[N-]1; tmeda is CN(C)CCN(C)C) in C2/c, COD 4301150", "rev-vdW-DF2": 157.4, "r²SCAN-D4": 138.4, "r²SCAN+rVV10": 161.0, "PBE0-D4": 130.7}, {"member": "Ca(hmds)2(tmeda) (hmds is C[Si](C)(C)[N-][Si](C)(C)C; tmeda is CN(C)CCN(C)C) in C2/c, hypothetical, packed as its analogue in COD 7701556", "rev-vdW-DF2": 160.3, "r²SCAN-D4": 143.6, "r²SCAN+rVV10": 161.4, "PBE0-D4": 138.6}], "agreement": {"margin": 2.0, "all methods": {"on_each_member's_sign": {"agree": 2, "disagree": 0}, "on_each_pair's_order": {"agree": 0, "disagree": 0, "too_close_to_tell": 1}}, "r²SCAN-D4 against rev-vdW-DF2": {"on_each_member's_sign": {"agree": 2, "disagree": 0}, "on_each_pair's_order": {"agree": 1, "disagree": 0}, "mean_difference": -17.9, "mean_absolute_difference_as_percent_of_the_mean_size": 11.2, "mean_absolute_difference_in_changes_between_members_as_percent_of_their_mean_size": 79.3}, "r²SCAN+rVV10 against rev-vdW-DF2": {"on_each_member's_sign": {"agree": 2, "disagree": 0}, "on_each_pair's_order": {"agree": 0, "disagree": 0, "too_close_to_tell": 1}, "mean_difference": 2.35, "mean_absolute_difference_as_percent_of_the_mean_size": 1.5, "mean_absolute_difference_in_changes_between_members_as_percent_of_their_mean_size": 86.2}, "PBE0-D4 against rev-vdW-DF2": {"on_each_member's_sign": {"agree": 2, "disagree": 0}, "on_each_pair's_order": {"agree": 1, "disagree": 0}, "mean_difference": -24.2, "mean_absolute_difference_as_percent_of_the_mean_size": 15.2, "mean_absolute_difference_in_changes_between_members_as_percent_of_their_mean_size": 172.4}}}]}